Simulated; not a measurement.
{"formula": "C8H18N4O4", "space_group": "P2_1/c", "property": "electric field gradients and quadrupole couplings", "method": {"name": "r²SCAN+rVV10", "program": "dft", "known_error": "In our tests on 74 crystals, 83 quadrupole couplings of various elements lay typically 10% from the measured ones, and within 25% four times in five, though small ones can be far off."}, "notes": ["The gradients are for atoms at rest. Vzz is the tensor's principal value of largest size. A coupling is the size of eQVzz/h, for the isotope's tabulated quadrupole moment Q (Stone, IAEA, INDC(NDS)-0833, 2021). A site's number counts its element's sites in the structure's order.", "Our tests had no ²H, and no ¹⁴N in a molecule. Where water or a CH₃, NH₃ or NH₄ group turns, a measured coupling is an average, and can be far smaller.", "The remaining notes are on the crystal's structure and ground state.", "In a crystal of molecules, the gap in r²SCAN+rVV10 was typically 35 to 45% narrower than by G₀W₀ in our tests."], "caution": "Some of these results are doubtful; see the notes after them.", "values": {"sites": {"C1": {"Vzz_1e21_V_per_m2": 3.53, "asymmetry": 0.35}, "C2": {"Vzz_1e21_V_per_m2": 1.44, "asymmetry": 0.14}, "C3": {"Vzz_1e21_V_per_m2": 1.17, "asymmetry": 0.33}, "C4": {"Vzz_1e21_V_per_m2": 5.16, "asymmetry": 0.13}, "H1": {"Vzz_1e21_V_per_m2": 2.72, "asymmetry": 0.04, "isotope": "2H", "quadrupole_coupling_size_MHz": 0.188, "highest_NQR_line_MHz": 0.143}, "H2": {"Vzz_1e21_V_per_m2": 2.76, "asymmetry": 0.05, "isotope": "2H", "quadrupole_coupling_size_MHz": 0.191, "highest_NQR_line_MHz": 0.146}, "H3": {"Vzz_1e21_V_per_m2": 2.76, "asymmetry": 0.06, "isotope": "2H", "quadrupole_coupling_size_MHz": 0.191, "highest_NQR_line_MHz": 0.146}, "H4": {"Vzz_1e21_V_per_m2": 2.79, "asymmetry": 0.03, "isotope": "2H", "quadrupole_coupling_size_MHz": 0.193, "highest_NQR_line_MHz": 0.146}, "H5": {"Vzz_1e21_V_per_m2": 2.83, "asymmetry": 0.04, "isotope": "2H", "quadrupole_coupling_size_MHz": 0.196, "highest_NQR_line_MHz": 0.149}, "H6": {"Vzz_1e21_V_per_m2": 2.84, "asymmetry": 0.04, "isotope": "2H", "quadrupole_coupling_size_MHz": 0.197, "highest_NQR_line_MHz": 0.149}, "H7": {"Vzz_1e21_V_per_m2": 2.76, "asymmetry": 0.08, "isotope": "2H", "quadrupole_coupling_size_MHz": 0.191, "highest_NQR_line_MHz": 0.147}, "H8": {"Vzz_1e21_V_per_m2": 2.72, "asymmetry": 0.09, "isotope": "2H", "quadrupole_coupling_size_MHz": 0.188, "highest_NQR_line_MHz": 0.145}, "H9": {"Vzz_1e21_V_per_m2": 2.76, "asymmetry": 0.1, "isotope": "2H", "quadrupole_coupling_size_MHz": 0.191, "highest_NQR_line_MHz": 0.148}, "O1": {"Vzz_1e21_V_per_m2": -22.7, "asymmetry": 0.53, "isotope": "17O", "quadrupole_coupling_size_MHz": 14.1, "highest_NQR_line_MHz": 4.02}, "O2": {"Vzz_1e21_V_per_m2": -24.1, "asymmetry": 0.95, "isotope": "17O", "quadrupole_coupling_size_MHz": 14.9, "highest_NQR_line_MHz": 3.97}, "N1": {"Vzz_1e21_V_per_m2": -11.3, "asymmetry": 0.14, "Vzz_axis": "at 52° to its shortest bond (to O)", "isotope": "14N", "quadrupole_coupling_size_MHz": 5.58, "highest_NQR_line_MHz": 4.39}, "N2": {"Vzz_1e21_V_per_m2": -11.1, "asymmetry": 0.8, "Vzz_axis": "at 85° to its shortest bond (to N)", "isotope": "14N", "quadrupole_coupling_size_MHz": 5.47, "highest_NQR_line_MHz": 5.19}}}, "structure": {"cell": {"a": 6.172, "b": 13.269, "c": 6.88, "beta": 109.08}, "sites": [["C", "4e", 0.0348, 0.0235, 0.1122], ["C", "4e", 0.1619, 0.5206, 0.2989], ["C", "4e", 0.2411, 0.5293, 0.7635], ["C", "4e", 0.4592, 0.2032, 0.2623], ["H", "4e", 0.1143, 0.5649, 0.158], ["H", "4e", 0.1955, 0.6068, 0.785], ["H", "4e", 0.1882, 0.0575, 0.7625], ["H", "4e", 0.2827, 0.0083, 0.4123], ["H", "4e", 0.3212, 0.5506, 0.4036], ["H", "4e", 0.3919, 0.5284, 0.7148], ["H", "4e", 0.3849, 0.2242, 0.7772], ["H", "4e", 0.3795, 0.7117, 0.2677], ["H", "4e", 0.4854, 0.1583, 0.4009], ["O", "4e", 0.0128, 0.2126, 0.537], ["O", "4e", 0.314, 0.1493, 0.0843], ["N", "4e", 0.0529, 0.7026, 0.4338], ["N", "4e", 0.099, 0.1304, 0.099]], "relaxed_in": "r²SCAN+rVV10", "starting_structure": "a measured one from the Crystallography Open Database"}, "ground_state": {"method": "r²SCAN+rVV10", "program": "dft", "energy_above_hull_meV_per_atom": 417, "magnetic_order": "none"}, "notes_on_the_results": {"notes": ["By Löwdin's projections, N1's p orbital along the axis of Vzz holds 1.43 electrons, and the two across it 0.97 each on average; N2's p orbital along the axis of Vzz holds 1.51 electrons, and the two across it 1.03 each on average. These counts move charge from anions to cations, so they compare only between sites with like neighbours, and to about 0.03 electron. In our tests such counts followed large changes of a gradient, but not always those of about 10%.", "Where the asymmetry is near 1, Vzz's sign and axis say little.", "The remaining notes are on the crystal's structure and ground state.", "Its volume ends 9% smaller than in the measured structure from which it began. The calculation leaves out thermal and zero-point expansion."]}, "run_times": {"this_property": ["r²SCAN+rVV10 single point with electric field gradients (68 atoms, 90 k-points): 17 s on 16 vCPUs (AMD EPYC).", "r²SCAN+rVV10 single point (68 atoms, 90 k-points): 23 s on 16 vCPUs (AMD EPYC).", "Together these used 11 vCPU-minutes."]}}